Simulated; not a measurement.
{"formula": "Sr2Rh3O8", "space_group": "C2/m", "property": "band gap", "method": {"name": "HSE06, without phonons or spin–orbit coupling", "program": "dft", "known_error": "In our one test on a magnet of a 4d or 5d metal HSE06's gap was about 2 eV wider than the measured one, and in 44 magnetic insulators of 3d metals it missed by 0.7 eV on average."}, "notes": ["Whether the gap is direct is judged in the zone of the magnetic cell, which is twice as large as the crystal's primitive cell and folds its bands.", "An atomic sphere holds only a third to three quarters of a 4d or 5d ion's spin.", "The remaining notes are on the crystal's structure and ground state.", "r²SCAN can choose the wrong magnetic order, or give one to a crystal that really has none."], "caution": "Some of these results are doubtful; see the notes after them.", "structure": {"cell": {"a": 11.484, "b": 6.22, "c": 5.296, "beta": 110.14}, "sites": [["Sr", "4i", 0.2772, 0, 0.8293], ["Rh", "2a", 0, 0, 0], ["Rh", "4h", 0, 0.2552, 0.5], ["O", "4i", 0.0943, 0, 0.4068], ["O", "4i", 0.3995, 0, 0.5359], ["O", "8j", 0.0971, 0.2199, 0.8878]], "relaxed_in": "r²SCAN", "starting_structure": "a calculated one from the Alexandria database"}, "values": {"band_gap_eV": 1.61, "gap_type": "indirect", "least_direct_gap_eV": 1.66, "sizes_of_the_largest_moments_within_atomic_spheres_μB": {"Rh": 0.53, "O": 0.19}}, "ground_state": {"method": "r²SCAN", "program": "dft", "energy_above_hull_meV_per_atom": 0, "band_gap_eV": 0.31, "magnetic_order": "antiferromagnetic"}, "notes_on_the_results": {"notes": ["HSE06 can hold up moments and open a false gap in a compound of a 4d or 5d metal that is really a metal, as many ruthenates and molybdates are.", "The remaining notes are on the crystal's structure and ground state.", "In its magnetic order, a distortion strains the crystal by up to 0.7% and shifts atoms by up to 0.05 Å, which is averaged out in the structure that is given.", "The ground state leaves out spin–orbit coupling, which is strong on Rh, and can change or remove the moments, and with them the order and any gap."]}, "run_times": {"this_property": ["HSE06 single point with band energies (26 atoms, 24 k-points, bands at 9 k-points, spin-polarised): 66 s on 16 vCPUs (AMD EPYC)."]}}